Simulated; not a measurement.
{"title": "Diffusion of Be through TaC, by C vacancies", "series": ["Be in conducting carbides, on a non-metal's site", "Guests in TaC, on the C site"], "method": "Plane-wave PAW DFT in our DFT code, in a neutral periodic cell of the ideal crystal, of fixed size, at 0 K, with no zero-point energy or spin–orbit coupling. The learned potential PET-OMat-S 1.0 proposed starting structures, and gives none of the values. r²SCAN relaxed them with quicker settings: a 2×2×2 k-mesh, a smearing of 0.2 eV, coarser grids, larger cores for a host's late metals, and plane waves that fade out around 390 eV. r²SCAN's energies are single points at those structures, on a 5×5×5 mesh (interpolated from a coarser one) with that cutoff at 390 eV and a search for lower electronic and magnetic states, and are extrapolated from a smearing of 0.1 eV to none. PBEsol, RPBE and optB86b-vdW gave single points on the coarse mesh, with spin only where r²SCAN has moments and with those structures stretched to each one's own lattice, and take r²SCAN's correction for the mesh. Tantalum has 13 valence electrons.", "search": "The potential found 7 forms and tried 41 paths between them. r²SCAN then made 9 relaxations, screened the saddles that could matter by single points, and made 3 climbing-image elastic bands, from bent starts. No saddle's vibrations were calculated. The search allows one vacancy, within 5.7 Å of the guest, and at most one host atom on a wrong site, so it leaves out clusters of vacancies. This is diffusion through the perfect lattice, while in a real film grain boundaries are often much faster.", "definitions": "The migration barrier is the highest saddle of the lowest path found on which the guest can travel without end, over the defect's lowest form. The pair has to travel as a whole, so the vacancy must also get round the guest, or leave it and come back. A binding energy is positive where the two attract. The activation energies are the highest saddle over the lone guest on its site, with and without the cost of making the vacancy, and hold at low temperature while few guests are paired. But where a vacancy costs less than the binding energy, most guests on these sites are paired in equilibrium, so the one with equilibrium vacancies counts from the pair, and equals the migration barrier. Clusters aren't allowed for. A guest that prefers another sort of site has to pay that difference too. A removed host atom goes to a reservoir at either of two limits. Each is where the host meets that pure element (body-centred cubic Ta; diamond) or, if that comes first, where the other element's vacancies cost nothing. Each method has its own limits, which are named as in r²SCAN. These are outer bounds, which ignore antisites, the host's other compounds and any that the guest would form. A relaxation volume is by how much the defect would swell a free crystal, and directions are on the conventional cell's three axes.", "known_errors": "Against measurements, the main method's activation energies with equilibrium vacancies, taken at a pure element's chemical potential or midway between the two and not at these records' narrower limits, were 51% off on average (2.25 eV, and at worst 101% too high, for Mo in MoSi₂) for 10 cases in TiC, ZrC, NbC, NiAl, MoSi₂, TiSi₂, CoSi₂ and TiN, and 9 were too high. That misses our mark for the values. The other functionals erred alike. The cell's size and the search's limits explain a part. The rest, which wasn't tested, is probably that real samples are off stoichiometry, and diffuse by clusters of defects or along boundaries. So diffusion in a real film may be many decades faster. The barrier wasn't checked apart from the other terms. In tests, a final mesh 1.6 times as dense moved 9 barriers by 0.01 eV on average (0.4% of their size, and 0.03 eV at most), and 21 vacancies' formation energies by 0.03 eV on average (1.4% of their size, and 0.13 eV at most). Cells of twice the size moved 14 barriers by 0.09 eV on average (3.0% of their size, and 0.39 eV at most), and 12 vacancies' formation energies by 0.07 eV on average (2.3% of their size, and 0.29 eV at most). VASP in our DFT code's place moved 7 barriers by 0.01 eV on average (0.3% of their size, and 0.02 eV at most), and 4 vacancies' formation energies by 0.01 eV on average (0.3% of their size, and 0.02 eV at most). The search can miss a lower path or form. Of 53 routes that a test searched again, twice as hard and with other potentials, 4 ended with a saddle or a resting form over 0.1 eV lower, and 2 with one that much higher, by up to 23% of the barrier. Binding energies are less sure in proportion. The denser mesh moved 7 of them by 0.03 eV on average (9% of their size, and 0.06 eV at most), and the larger cells moved 10 by 0.04 eV (10%, and 0.14 eV at most).", "host": {"name": "TaC", "structure": "rock salt", "space_group": "Fm-3m (225)", "r²SCAN lattice constants, Å": [4.462, 4.462, 4.462], "r²SCAN bulk modulus, GPa": 336, "supercell": "128 sites, at least 12.62 Å from their images", "formation energy, eV per atom": {"r²SCAN": -0.74, "PBEsol": -0.68, "RPBE": -0.65, "optB86b-vdW": -0.7}, "r²SCAN mean Bader charges, e": {"Ta": 2.01, "C": -2.01}, "r²SCAN chemical potentials, in eV from the pure elements'": {"Ta-rich (where C vacancies cost nothing)": {"Ta": -0.85, "C": -0.63}, "C-rich": {"Ta": -1.48, "C": 0.0}}}, "values": {"migration barrier, eV": {"r²SCAN": 2.87, "PBEsol": 2.71, "RPBE": 2.64, "optB86b-vdW": 2.72}, "vacancy's formation energy, eV": {"against pure C": {"r²SCAN": 0.63, "PBEsol": 0.43, "RPBE": 0.42, "optB86b-vdW": 0.6}, "Ta-rich (where C vacancies cost nothing)": {"r²SCAN": 0.0, "PBEsol": 0.0, "RPBE": 0.0, "optB86b-vdW": 0.0}, "C-rich": {"r²SCAN": 0.63, "PBEsol": 0.43, "RPBE": 0.42, "optB86b-vdW": 0.6}}, "activation energy with equilibrium vacancies, eV": {"Ta-rich (where C vacancies cost nothing)": {"r²SCAN": 2.87, "PBEsol": 2.71, "RPBE": 2.64, "optB86b-vdW": 2.72}, "C-rich": {"r²SCAN": 3.39, "PBEsol": 3.12, "RPBE": 3.0, "optB86b-vdW": 3.25}}, "binding energy of the lowest pair, eV": {"r²SCAN": 0.1, "PBEsol": 0.02, "RPBE": 0.06, "optB86b-vdW": 0.06}, "activation energy at a fixed concentration of vacancies, eV": {"r²SCAN": 2.76, "PBEsol": 2.69, "RPBE": 2.59, "optB86b-vdW": 2.66}, "r²SCAN binding energy of a pair 5.46 Å apart, eV": 0.0, "the path's highest hop that moves the guest": {"in which": "the guest moves 1.97 Å", "its top over the lowest pair, eV": {"r²SCAN": 2.87, "PBEsol": 2.65, "RPBE": 2.64, "optB86b-vdW": 2.72}}, "directions": "That barrier is for travel in all three dimensions.", "agreement": "r²SCAN, PBEsol, RPBE and optB86b-vdW put the migration barrier from 2.64 to 2.87 eV, a spread of 8% of r²SCAN's value."}, "rates": {"about": "Each is log₁₀ of a rate in s⁻¹, as ν exp(−E/kT) with that functional's energy. ν is 19 THz, the frequency in a sine-shaped well of the limiting hop's r²SCAN height, length and mass. That leaves out the entropy and the number of equivalent hops, which can add two or more decades, and an error of 0.1 eV is 0.75 decades at 400 °C.", "one pair's passages over the highest saddle": {"100 °C": {"r²SCAN": -25.5, "PBEsol": -23.3, "RPBE": -22.4, "optB86b-vdW": -23.4}, "400 °C": {"r²SCAN": -8.2, "PBEsol": -7.0, "RPBE": -6.5, "optB86b-vdW": -7.1}, "800 °C": {"r²SCAN": -0.2, "PBEsol": 0.5, "RPBE": 0.9, "optB86b-vdW": 0.5}}}, "the lowest form, in r²SCAN": {"form": "The guest is on a site of C, 0.02 Å from its centre. Empty site: C (4.4 Å from the guest).", "guest's nearest atoms' distances, Å": {"Ta": [2.24, 2.29, 2.29, 2.29, 2.29, 2.3]}, "guest's Bader charge, e": 0.24, "guest's Bader volume, Å³": 6.0, "guest's moment, μB": 0.0, "relaxation volume, Å³": 1.9, "atoms around the guest (x y z from it, Å)": "Ta 2.24 0.00 0.00; Ta -0.01 2.29 0.00; Ta -0.01 -2.29 0.00; Ta -0.01 0.00 2.29; Ta -0.01 0.00 -2.29; Ta -2.30 0.00 0.00; C 2.22 0.00 2.23; C 2.22 2.23 0.00; C 2.22 -2.23 0.00; C 2.22 0.00 -2.24; C -0.01 2.24 2.24; C -0.01 -2.24 2.24; C -0.01 2.24 -2.24; C -0.02 -2.24 -2.24; C -2.25 -2.25 0.00; C -2.25 0.00 -2.25; C -2.25 0.00 2.25; C -2.25 2.25 0.00"}, "the highest saddle, in r²SCAN": {"on a hop in which": "the guest moves 1.97 Å", "guest's nearest atoms' distances, Å": {"C": [2.06, 2.06], "Ta": [2.13, 2.2, 2.2]}, "guest's Bader charge, e": 0.97, "guest's Bader volume, Å³": 4.5, "guest's moment, μB": 0.0, "relaxation volume, Å³": 5.2, "atoms around the guest (x y z from it, Å)": "C 1.32 1.45 -0.62; C 1.32 -0.62 1.45; Ta 1.79 -0.82 -0.82; Ta -0.91 -0.75 1.85; Ta -0.91 1.85 -0.75; Ta 1.45 1.60 1.60; Ta -0.77 -0.62 -2.87; Ta -0.77 -2.87 -0.62; Ta -2.99 -0.60 -0.60; C 1.47 -0.64 -2.91; C 1.47 -2.91 -0.64; C -0.79 1.63 -2.86; C -0.79 -2.86 1.63"}, "path": {"about": "Energies here are r²SCAN's with the quicker settings, over form A, which is the lowest with the final ones. These hops can be repeated without end, and each round advances the guest by 1.58 Å along [1 0 1] on average.", "forms": {"A": {"energy, eV": 0.0, "form": "The guest is on a site of C, 0.02 Å from its centre. Empty site: C (4.4 Å from the guest)."}, "B": {"energy, eV": 0.1, "form": "The guest is on a site of C, 0.03 Å from its centre. Empty site: C (3.1 Å from the guest)."}, "C": {"energy, eV": 2.16, "form": "The guest lies off the sites, 1.87 Å from the nearest. Empty sites: C (2.0 Å from the guest), C (2.0 Å from the guest)."}, "D": {"energy, eV": 1.81, "form": "The guest is on a site of C, 0.14 Å from its centre. Empty or shared sites: C (3.0 Å from the guest), C (3.0 Å from the guest). An atom of C lies off the sites, 1.66 Å from the guest."}}, "hops": [{"from": "B", "to": "C", "in which": "the guest moves 1.97 Å", "top, eV": 2.65}, {"from": "C", "to": "B", "in which": "the guest moves 1.97 Å", "top, eV": 2.65}, {"from": "B", "to": "D", "in which": "an atom of C moves 1.91 Å", "top, eV": 2.58}, {"from": "D", "to": "B", "in which": "an atom of C moves 1.91 Å", "top, eV": 2.58}]}, "run_times": ["r²SCAN relaxation of the perfect supercell, in our DFT code (128 atoms): 65 s on 16 vCPUs (AMD EPYC).", "r²SCAN single points at the full cutoff, on the fine mesh with a search for lower electronic states, and on the coarse mesh, in our DFT code, 2 runs (127 to 128 atoms): 639 to 843 s each on 16 vCPUs (AMD EPYC).", "single points in PBEsol, RPBE, optB86b-vdW, in our DFT code, 2 runs (127 to 128 atoms): 100 s each on 8 vCPUs (AMD EPYC).", "relaxations of a reference crystal or molecule in each functional, in our DFT code, 8 runs (1 to 8 atoms): 4 to 12 s each on 8 vCPUs (AMD EPYC).", "a search for forms and paths with the learned potential PET-OMat-S 1.0, which only proposes structures (127 atoms): 747 s on 8 vCPUs (Intel Xeon).", "a stretch of the search for the lowest path, which is many r²SCAN relaxations and elastic bands, in our DFT code (127 atoms): 67 s on one H100.", "r²SCAN single points at the full cutoff, on the fine mesh with a search for lower electronic states, and on the coarse mesh, in our DFT code, 5 runs (127 to 128 atoms): 27 to 41 s each on one H100.", "single points in PBEsol, RPBE, optB86b-vdW, in our DFT code, 2 runs (127 to 128 atoms): 11 to 33 s each on one H100.", "a search for single sites' forms with the learned potential PET-OMat-S 1.0, which only proposes structures, 2 runs (127 to 128 atoms): 56 to 240 s each on 4 vCPUs (AMD EPYC, Intel Xeon).", "r²SCAN relaxations of one site, in our DFT code, 2 runs (127 to 128 atoms): 63 to 85 s each on 8 vCPUs (AMD EPYC, AMD EPYC 9755)."]}